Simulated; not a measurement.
{"formula": "GeSi", "crystal": "ordered SiGe", "space_group": "F-43m", "property": "how much a point defect lowers the lattice thermal conductivity", "of": {"defect": "Fe on Si's site", "site": "4c (0.25, 0.25, 0.25)", "charge": -2, "unpaired_electrons": 4, "guest's_distance_from_that_site_in_r²SCAN_Å": 0.01, "masses_amu": {"Fe": 55.8, "Si": 28.1}, "1e20_per_cm3_as_percent_of_the_atoms": 0.21}, "series": ["Defects on Si's site in ordered SiGe, at a charge of −2, as scatterers of heat", "Fe on Si's site in ordered SiGe, at each charge, as a scatterer of heat", "Fe on Si's site in different crystals, at a charge of −2, as a scatterer of heat"], "method": {"programs": "VASP 6.6.1 for the forces, phono3py 4.13 for three-phonon scattering and the Boltzmann equation, FourPhonon 1.3 for four-phonon scattering, and our own scripts for the sum over the three lowest branches, isotope scattering (by Tamura's formula), relaxations, force constants and T-matrix", "steps": ["The defect's spin and starting structure were taken from a separate search of ours in VASP, among several structures. By that search's energies in r²SCAN, set against HSE06's band edges, this isn't its stable charge at any Fermi level.", "It was relaxed in r²SCAN in supercells of 64 and 216 sites, and from r²SCAN's structure in HSE06 and in PBEsol in 64, each at that method's own lattice constants, in a uniform background charge, with its spin held. Since one k-point can distort a defect in the small supercell, r²SCAN relaxed it there with 4 symmetric ones, and the force that one alone then leaves was taken out of the other two methods' relaxations. Its distances and stretching constants are given for the large supercell in r²SCAN, and for the small one in the other two. ", "In each of those, force constants were calculated for the guest and its first neighbours, and for any far-moved or spin-bearing atoms and their neighbours, by moves of ±0.02 Å, with symmetry used for equivalent atoms. In r²SCAN's small supercell that was done for the nearest 17 atoms, out to about the second neighbours, and every method takes the outer ones' part from there. HSE06 and PBEsol take the change from the small supercell to the large one from r²SCAN. Further out, to about 11 Å, the change in the force constants comes from the defect's strain and the pure crystal's third-order constants.", "Each phonon's rate of scattering is the T-matrix's, which holds to all orders for one defect in an endless crystal (after Mingo and others, 2010). It's averaged over the defect's orientations, multiplied by the concentration, and added to the phonon's other rates. A rate that is given for a frequency is a weighted mean over the phonons within about 12% of it, each scaled to it as the fourth power (or within about 20% and as the square, for the pure crystal's). So near a sharp resonance it can be far from the rate at that very frequency. Mass and bonds interfere, so their separate parts don't add up to the whole. A resonance here is a frequency at which one scattering channel's phase shift rises through an odd multiple of π/2, where that channel scatters as strongly as it can. It may be sharp or very broad, and is counted only if the shift goes on by at least 0.1π before it falls back. The shifts are found with the crystal's spectrum smoothed over about 0.2% of its highest frequency, so a resonance that needs a sharper feature of that spectrum, such as a flat band's edge, isn't counted. In 200 tests on coarser grids of frequencies and wavevectors, 96% gave the same result within 3%. In the others the lowest resonance moved by up to 60%, or was found on only one grid.", "The pure crystal was relaxed in each method, at 0 K and with no thermal expansion. HSE06's was relaxed in r²SCAN with the hybrid's change in the forces and stress added, as found in a supercell of 64 atoms.", "Its harmonic force constants come from moving each atom by ±0.02 Å, in r²SCAN in a supercell of 216 atoms. HSE06's and PBEsol's are those, plus the method's own difference from r²SCAN in 64 atoms. Each supercell has one k-point, away from Γ, and a cutoff of 420 eV. The host's Ge has its d shell in the PAW core. The dipoles' long-range part has VASP's Born charges in PBEsol, and the electronic permittivity in r²SCAN from our DFT code.", "Its third- and fourth-order constants were fitted to the forces in small, randomly shaken supercells, in r²SCAN and in PBEsol. HSE06 has no fit of its own. It takes r²SCAN's, with the third order multiplied by 1.01, the ratio of the two methods' cubic forces in one shaken supercell.", "The conductivity is the lattice's alone, with three-phonon, four-phonon and natural isotope scattering, and is a mean over directions unless one is named. Relaxation times were summed over a mesh of 29,791 wavevectors, except in the three lowest branches, which our own script summed over 6,000 distinct ones that crowd towards Γ. There the three- and four-phonon rates are interpolated, with the three-phonon ones near Γ calculated on meshes two and four times as fine. For longer waves than were calculated, both are taken to fall as the square of the frequency. What the full solution of the Boltzmann equation adds to the relaxation times' result was taken from a mesh of 9,261 wavevectors, and the tunnelling between branches was added."], "known_error": "This method missed our pass mark against measurements at 300 K. For 11 impurities that give few free carriers, r²SCAN's added thermal resistivity is typically off by a factor of 1.6, either way, where the mark was 1.5. The worst three are off by 2.5 to 3, and the conductivity itself typically by 22%. Of 21 pairs of their samples that differ clearly, 15 are in the right order. A twelfth impurity gave no result. It's much worse for dopants that give free carriers. For five in Si, 3C-SiC and GaN, the measured added resistivity is typically four times r²SCAN's, and can be far more, probably because the carriers' own scattering is left out. So these values aren't those of a crystal with that many free carriers. The change in the force constants is cut off beyond the nearest atoms, in every method alike. Against r²SCAN's own forces for a frozen sound wave, on ten dopants, that put the bonds' part of the scattering off by about 10% in the middle of the acoustic band, and by a typical factor of 1.5 (2.7 at worst) at the lowest frequencies tested, either way. Against published calculations of 12 defects, r²SCAN's added resistivity is within 40% for nine. For three shallow dopants it's about two to four times smaller than theirs, which we haven't explained."}, "results": {"r²SCAN": {"mean_conductivity_at_300_K_without_free_carriers_W_per_m_K": {"pure": 128, "1e17 per cm³": 127, "1e18 per cm³": 121, "1e19 per cm³": 94.5, "1e20 per cm³": 49.0, "1e21 per cm³": 19.7}, "defects_per_cm3_that_lower_it_by": {"a tenth": 2.3e+18, "half": 4.6e+19}, "with_1e20_defects_per_cm3": {"fall_at_300_K_percent": 62, "added_thermal_resistivity_at_300_K_m_K_per_kW": 13, "conductivity_at_300_K_with_part_of_the_scattering_W_per_m_K": {"the change of mass alone": 108, "the change of the bonds alone": 52.6}, "other_conductivities_W_per_m_K": {"at 200 K": {"pure": 194, "with_defects": 69.6}, "at 400 K": {"pure": 95.0, "with_defects": 39.5}, "at 600 K": {"pure": 61.1, "with_defects": 29.4}, "with boundaries that limit free paths to 20 nm, at 300 K": {"pure": 10.5, "with_defects": 7.5}, "with boundaries that limit free paths to 100 nm, at 300 K": {"pure": 29.5, "with_defects": 14.9}, "with boundaries that limit free paths to 1000 nm, at 300 K": {"pure": 73.1, "with_defects": 26.6}}, "below_which_half_of_the_heat_is_carried_by_relaxation_times_at_300_K": {"frequency_THz": {"pure": 2.1}, "free_path_nm": {"pure": 780}}, "mean_scattering_rates_of_phonons_at_300_K_per_ns": {"0.5 THz": {"by_the_defects": 0.029, "by_their_mass_alone": 0.0014, "by_their_bonds_alone": 0.028, "in_the_pure_crystal": 0.74}, "1 THz": {"by_the_defects": 0.54, "by_their_mass_alone": 0.025, "by_their_bonds_alone": 0.49, "in_the_pure_crystal": 1.9}, "1.5 THz": {"by_the_defects": 4.1, "by_their_mass_alone": 0.16, "by_their_bonds_alone": 3.3, "in_the_pure_crystal": 2.6}, "2 THz": {"by_the_defects": 72, "by_their_mass_alone": 0.75, "by_their_bonds_alone": 24, "in_the_pure_crystal": 4.0}, "3 THz": {"by_the_defects": 110, "by_their_mass_alone": 8.7, "by_their_bonds_alone": 110, "in_the_pure_crystal": 22}, "4 THz": {"by_the_defects": 73, "by_their_mass_alone": 5.4, "by_their_bonds_alone": 68, "in_the_pure_crystal": 33}}}, "lowest_resonance": {"frequency_THz": 2.2}, "the_guest's_neighbours": [{"to": "4 Ge", "distance_Å": 2.37, "stretching_constant_eV_per_Å2": 7.3}], "Si's_neighbours_in_the_pure_crystal": [{"to": "4 Ge", "distance_Å": 2.4, "stretching_constant_eV_per_Å2": 7.3}], "principal_stiffnesses_against_moving_that_atom_alone_eV_per_Å2": {"Fe": [10.3, 10.9, 10.9], "Si in the pure crystal": [13.1, 13.1, 13.1]}}, "HSE06": {"mean_conductivity_at_300_K_without_free_carriers_W_per_m_K": {"pure": 133, "1e17 per cm³": 132, "1e18 per cm³": 125, "1e19 per cm³": 94.3, "1e20 per cm³": 48.4, "1e21 per cm³": 19.4}, "defects_per_cm3_that_lower_it_by": {"a tenth": 1.8e+18, "half": 3.9e+19}, "with_1e20_defects_per_cm3": {"fall_at_300_K_percent": 64, "added_thermal_resistivity_at_300_K_m_K_per_kW": 13, "conductivity_at_300_K_with_part_of_the_scattering_W_per_m_K": {"the change of mass alone": 113, "the change of the bonds alone": 51.4}, "other_conductivities_W_per_m_K": {"at 200 K": {"pure": 203, "with_defects": 68.9}, "at 400 K": {"pure": 99.5, "with_defects": 39.0}, "at 600 K": {"pure": 64.4, "with_defects": 29.1}, "with boundaries that limit free paths to 20 nm, at 300 K": {"pure": 10.7, "with_defects": 7.53}, "with boundaries that limit free paths to 100 nm, at 300 K": {"pure": 30.5, "with_defects": 14.8}, "with boundaries that limit free paths to 1000 nm, at 300 K": {"pure": 75.5, "with_defects": 25.8}}, "below_which_half_of_the_heat_is_carried_by_relaxation_times_at_300_K": {"frequency_THz": {"pure": 2.2}, "free_path_nm": {"pure": 810}}, "mean_scattering_rates_of_phonons_at_300_K_per_ns": {"0.5 THz": {"by_the_defects": 0.04, "by_their_mass_alone": 0.0014, "by_their_bonds_alone": 0.039, "in_the_pure_crystal": 0.68}, "1 THz": {"by_the_defects": 0.75, "by_their_mass_alone": 0.024, "by_their_bonds_alone": 0.7, "in_the_pure_crystal": 1.9}, "1.5 THz": {"by_the_defects": 5.6, "by_their_mass_alone": 0.15, "by_their_bonds_alone": 4.8, "in_the_pure_crystal": 2.6}, "2 THz": {"by_their_mass_alone": 0.72, "by_their_bonds_alone": 46, "in_the_pure_crystal": 3.8}, "3 THz": {"by_the_defects": 120, "by_their_mass_alone": 8.8, "by_their_bonds_alone": 120, "in_the_pure_crystal": 22}, "4 THz": {"by_the_defects": 77, "by_their_mass_alone": 5.5, "by_their_bonds_alone": 71, "in_the_pure_crystal": 30}}}, "lowest_resonance": {"frequency_THz": 2.0}, "the_guest's_neighbours": [{"to": "4 Ge", "distance_Å": 2.4, "stretching_constant_eV_per_Å2": 7.3}], "Si's_neighbours_in_the_pure_crystal": [{"to": "4 Ge", "distance_Å": 2.4, "stretching_constant_eV_per_Å2": 7.7}], "principal_stiffnesses_against_moving_that_atom_alone_eV_per_Å2": {"Fe": [10.0, 10.2, 11.0], "Si in the pure crystal": [13.5, 13.5, 13.5]}}, "PBEsol": {"no_result": "In r²SCAN, its distortion in the large supercell is much like that in the small one, but turned or mirrored. So the force constants that PBEsol takes from r²SCAN don't fit its own, and no values are given."}}, "structure": {"host": {"cell_in_Å": {"r²SCAN": {"a": 5.553}, "HSE06": {"a": 5.546}, "PBEsol": {"a": 5.56}}, "sites_in_r²SCAN": [["Ge", "4a", 0.0, 0.0, 0.0], ["Si", "4c", 0.25, 0.25, 0.25]], "starting_structure": "a calculated one from the Materials Project"}, "the_guest's_place_in_r²SCAN_as_fractions_of_the_cell": [0.249, 0.248, 0.251], "nearby_atoms_in_r²SCAN_in_Å_from_the_guest_with_x_along_a_and_y_in_the_plane_of_a_and_b": [["Fe", 0.0, 0.0, 0.0], ["Ge", -1.36, -1.37, -1.38], ["Ge", 1.36, 1.38, -1.36], ["Ge", 1.38, -1.37, 1.36], ["Ge", -1.36, 1.39, 1.36], ["Si", -2.75, 0.04, 2.75], ["Si", -2.77, -2.77, -0.04], ["Si", -2.76, -0.02, -2.77], ["Si", 2.77, -0.02, 2.76], ["Si", 0.04, -2.77, 2.77], ["Si", 2.76, 0.04, -2.76], ["Si", 2.78, -2.77, 0.03], ["Si", -0.03, -2.77, -2.78], ["Si", 2.77, 2.79, -0.04], ["Si", 0.04, 2.79, -2.77], ["Si", -2.77, 2.79, 0.03], ["Si", -0.03, 2.79, 2.77]]}, "notes": {"on all the methods": ["These values are for this defect alone, spread at random, with no clusters or precipitates. The higher concentrations may be far more than the crystal can dissolve.", "A charged defect comes with free carriers or with other defects that balance its charge, and their own scattering is left out, as is any heat that carriers conduct. For a shallow dopant, the free carriers can scatter more than the dopant does.", "Scattering by the defect's spin, or by its hopping between equivalent distortions, is left out.", "In r²SCAN the defect has less symmetry in the small supercell than in the large one. So where HSE06 and PBEsol split neighbours or stiffnesses that are alike in r²SCAN, that's probably their small supercell's doing.", "Spin–orbit coupling is left out.", "In r²SCAN, the added resistivity at 1e20 per cm³ changes by 1.3% without the finest mesh of wavevectors, by relaxation times, and by 5.1% if the second neighbours' own force constants come from the strain alone.", "The real material's atoms are disordered, which scatters phonons strongly. This ordered model conducts much better, so a defect lowers its conductivity by a larger share.", "The pure crystal's own force constants and scattering rates were calculated once beforehand, in 105 core-hours, which the runs below leave out.", "VASP prints its BRMIX warning once in a charged cell's first, rough run, since that starts from neutral atoms' density. That one is harmless."]}, "run_times": ["r²SCAN relaxation in VASP, 2 runs (64 to 216 atoms): 997 to 3,004 s each on 32 vCPUs (AMD EPYC).", "r²SCAN relaxation in VASP (64 atoms): 976 s on 16 vCPUs (Intel Xeon).", "r²SCAN force constants in VASP, 3 runs (64 atoms): 2,555 to 6,652 s each on 16 vCPUs (AMD EPYC, Intel Xeon).", "the change in the force constants, and the supercell's stability, 4 runs: 1 to 2 s each on 4 vCPUs (AMD EPYC, Intel Xeon).", "r²SCAN force constants in VASP, 3 runs (216 atoms): 4,319 to 4,617 s each on 32 vCPUs (AMD EPYC, Intel Xeon).", "the T-matrix, and the Boltzmann equation in phono3py, 3 runs: 343 to 419 s each on 16 vCPUs (AMD EPYC, Intel Xeon).", "the scattering's phase shifts, for any resonances, 3 runs: 83 to 92 s each on 16 vCPUs (AMD EPYC, Intel Xeon).", "HSE06 relaxation in VASP, 2 runs (64 atoms): 4,124 to 7,514 s each on 16 vCPUs (AMD EPYC, Intel Xeon).", "HSE06 single point, with the orbitals' phases, in VASP (64 atoms): 1,896 s on 16 vCPUs (Intel Xeon).", "HSE06 force constants in VASP, 4 runs (64 atoms): 7,860 to 12,632 s each on 16 vCPUs (AMD EPYC, Intel Xeon).", "PBEsol relaxation in VASP, 2 runs (64 atoms): 391 to 562 s each on 16 vCPUs (Intel Xeon).", "PBEsol force constants in VASP (64 atoms): 841 s on 16 vCPUs (Intel Xeon)."]}